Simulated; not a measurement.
{"material": "amorphous SiO₂/largely crystalline HfO₂ with an oxide layer of 75% Sn and 25% Al", "family": "dipole layers between amorphous silica and largely crystalline hafnia", "design": {"dopant": "Sn", "codopant": "Al", "share": 25}, "added_cations_1e14_per_cm2": {"Al": 1.81, "Sn": 5.44}, "method": "Learned potentials made this structure. NEP89 quenched the two films, and PET-MAD relaxed them, and then, with every mass set to 25 u, melted the middle of the stack at 5000 K, held it at 3200 K for 4.5 ps, cooled it to 1400 K in 9 ps and then to 100 K, and relaxed it. r²SCAN at 500 eV (PAW, Γ point, dipole correction) then relaxed it for up to 12 steps, towards 0.12 eV/Å. Atoms tagged 0 stayed where the potentials put them, and those tagged 2 moved as one body. The undoped stacks' and crystalline oxides' values were calculated beforehand in the DFT code, with the same PAW files. A threshold shift is the vacuum step of a blank, which is the same stack with a layer of HfO₂, less this stack's.", "check_against_measurements": "This method missed its check: for six elements, differences between mean shifts were 0.32 V off, where 0.25 was allowed and predicting no change gives 0.44. That supports a large change's direction, and not its size. The other quantities are unchecked. Measured with Al alone, in other stacks: +40 mV for each 10¹⁴/cm² (Suarez-Segovia et al., IEEE Electron Device Letters), and +0.12 V for 0.56 nm of its oxide (Zheng et al., IEEE Transactions on Electron Devices, 2022). No measured shift was compared for Sn.", "limits": "There is no silicon channel, gate metal or fixed charge, and the layer was put at the interface by hand. The potentials have no explicit long-range electrostatics. PET-MAD's energies favour large dipoles more than r²SCAN's do, so it probably exaggerates differences between layers. The slab's free faces can set its gap. The melt's height is fixed by an assumed volume for each oxide, which the added thickness mostly repeats.", "note": "This is one small glass. Its step scatters from glass to glass by 0.6 to 1.2 V, depending on the layer, so only the mean of many is a prediction. A state's shares are as the DFT code divides it among the atoms, and another division would give other shares.", "zero_of_the_shifts": "The blank only adds HfO₂ to HfO₂, which should shift nothing, yet its vacuum step lies 0.26 ± 0.05 V from that of the stack with no layer, for an unknown cause. So the zero of these shifts is unsure by about that much, and those from the blank were mostly more negative than the measured ones.", "threshold_shift_of_all_cells_V": {"mean": 0.015, "standard_error": 0.067, "cells": 117, "mean_from_the_stack_with_no_layer": 0.282}, "r2SCAN": {"vacuum_step_hafnia_less_silica_eV": -0.571, "slab_gap_eV": 2.173, "highest_filled_state_shares": {"Si": 0.0, "O": 0.96, "Hf": 0.02, "Al": 0.0, "Sn": 0.01}, "lowest_empty_state_shares": {"Si": 0.02, "O": 0.56, "Hf": 0.04, "Al": 0.01, "Sn": 0.38}, "threshold_shift_V": -1.208, "largest_force_left_eV_per_angstrom": 0.046, "dopants": {"Al": {"effective_coordination_number": 4.24, "oxygen_bond_angstrom": 1.797, "share_of_its_oxygens_on_Si": 0.0, "share_of_its_oxygens_on_Hf": 0.89}, "Sn": {"effective_coordination_number": 4.75, "oxygen_bond_angstrom": 2.017, "share_of_its_oxygens_on_Si": 0.22, "share_of_its_oxygens_on_Hf": 0.57}}, "Si_O_Si_bridges": 46, "oxygens_on_one_Si": 4, "O_O_bonds": 0}, "structure_from_the_learned_potentials": {"cell_angstrom": [10.5, 10.5, 29.0], "elements": "Si O O Si O O O O O O O O O O Si O O O O Si O Si O Si O O O Si O O Si O Si Si O O O O O Si O O Si Si Si Si Si O O O O O O Si Si O O O Si Si Si Si O O O O O O Si Si O O O O O Hf O O Hf Hf O O O Hf Hf O Hf O Hf O O Hf O O O O O O O O O O Hf Hf O Hf O Hf Hf Hf O O Hf O O O O O O O O Hf O O O O O O Hf O O Hf O Hf Hf O Hf O Hf Hf Hf O O O O Al O O O Sn O O Sn O O O Sn O O Sn Sn O O Sn O O Al", "tags": "01100000110010110111111101010010011001101110101111100110110000110000011012222112121222122211122222122121112111112111221112112121122211112221212211111111111111111111111", "positions_angstrom": [[5.218, 5.362, 7.896], [1.738, 6.715, 11.565], [7.034, 3.074, 9.981], [4.324, 3.213, 6.008], [1.137, 1.319, 5.823], [6.629, 0.207, 6.026], [0.399, 10.289, 7.978], [4.559, 6.758, 7.338], [1.383, 4.954, 9.022], [1.355, 2.271, 10.048], [2.836, 3.386, 5.366], [2.194, 7.564, 6.553], [0.947, 8.596, 9.952], [7.838, 1.337, 8.143], [2.033, 3.48, 9.131], [10.065, 6.466, 9.822], [4.456, 1.588, 6.136], [8.909, 8.953, 9.606], [7.074, 7.19, 10.648], [9.692, 3.048, 11.178], [5.333, 5.604, 9.473], [4.294, 9.93, 9.342], [3.399, 0.509, 10.139], [6.905, 3.525, 11.553], [0.028, 6.51, 5.405], [9.216, 1.607, 10.519], [10.154, 7.907, 7.558], [0.468, 7.337, 10.877], [5.563, 3.87, 5.132], [4.366, 4.037, 7.43], [1.899, 3.296, 12.896], [4.326, 9.26, 6.185], [7.028, 4.199, 5.833], [10.242, 5.146, 8.93], [9.686, 7.749, 11.827], [3.38, 8.829, 8.55], [7.637, 2.713, 6.042], [5.165, 9.264, 10.584], [5.834, 2.527, 12.222], [1.472, 2.885, 6.102], [4.415, 6.632, 11.746], [7.618, 9.182, 12.031], [6.277, 10.044, 11.487], [0.607, 7.782, 6.235], [2.99, 6.25, 12.527], [0.201, 0.11, 6.356], [8.364, 8.15, 10.939], [6.42, 5.024, 11.788], [0.447, 3.354, 12.146], [7.294, 1.451, 14.865], [2.809, 2.068, 12.25], [1.792, 2.91, 7.694], [9.182, 0.542, 6.045], [5.762, 6.191, 10.919], [7.789, 1.65, 9.707], [9.522, 5.233, 7.455], [6.846, 0.579, 10.443], [3.488, 3.234, 9.859], [10.381, 8.952, 8.791], [7.81, 1.194, 6.541], [5.103, 0.162, 6.578], [3.623, 8.076, 7.124], [9.649, 3.957, 9.818], [8.42, 3.425, 12.149], [5.194, 0.178, 8.185], [0.514, 9.245, 5.521], [6.644, 5.122, 7.128], [0.252, 3.848, 5.629], [9.777, 5.136, 5.867], [2.849, 1.911, 10.655], [2.778, 4.636, 12.624], [8.309, 4.967, 5.146], [0.26, 8.0, 16.038], [5.431, 8.441, 22.044], [5.432, 5.722, 21.859], [1.934, 6.976, 23.441], [1.933, 5.723, 21.859], [5.7, 2.288, 18.932], [8.942, 6.337, 19.838], [5.429, 1.721, 23.433], [5.43, 7.403, 18.083], [3.679, 0.428, 23.797], [3.684, 9.705, 20.211], [7.18, 9.559, 22.33], [0.181, 4.314, 22.347], [1.928, 3.196, 22.051], [6.829, 8.804, 17.517], [7.177, 2.868, 23.867], [8.928, 1.721, 23.435], [8.93, 3.199, 22.054], [10.035, 0.192, 17.585], [1.864, 5.944, 19.698], [7.181, 4.529, 20.105], [7.18, 8.123, 23.863], [1.924, 0.473, 21.846], [8.935, 5.727, 21.866], [8.927, 0.474, 21.846], [1.933, 8.443, 22.043], [2.276, 10.009, 18.074], [0.178, 2.868, 23.868], [5.429, 0.47, 21.845], [3.436, 1.716, 19.724], [3.68, 4.311, 22.34], [1.826, 0.416, 19.766], [0.122, 4.623, 20.299], [5.53, 6.082, 19.746], [3.682, 8.125, 23.862], [3.609, 8.391, 18.423], [3.836, 3.267, 18.561], [8.66, 1.526, 16.553], [7.138, 7.16, 20.127], [5.047, 9.964, 17.993], [5.431, 6.975, 23.442], [2.94, 2.232, 17.009], [0.602, 5.486, 15.847], [0.367, 1.768, 19.702], [7.177, 0.426, 23.802], [3.684, 5.68, 23.814], [4.395, 0.908, 14.999], [7.176, 10.105, 20.102], [9.212, 5.152, 18.16], [3.682, 9.559, 22.326], [3.77, 4.528, 20.133], [2.18, 6.972, 17.947], [7.182, 5.68, 23.82], [3.671, 7.034, 19.98], [8.932, 8.446, 22.052], [0.128, 9.78, 20.215], [10.352, 3.417, 18.736], [5.431, 3.195, 22.048], [0.189, 5.68, 23.823], [1.927, 1.721, 23.434], [9.187, 10.373, 15.154], [5.306, 0.487, 19.717], [9.066, 0.343, 19.471], [3.219, 5.076, 16.166], [0.182, 9.561, 22.328], [0.176, 0.426, 23.803], [8.934, 6.978, 23.448], [3.099, 0.142, 16.242], [7.18, 4.313, 22.345], [1.689, 2.931, 14.414], [3.678, 2.869, 23.863], [0.186, 8.124, 23.862], [2.807, 6.991, 13.925], [0.076, 9.76, 16.14], [5.897, 0.004, 13.002], [10.369, 2.825, 16.744], [7.603, 0.209, 17.646], [2.262, 6.871, 15.86], [0.246, 7.099, 19.849], [1.783, 4.174, 18.372], [6.421, 4.749, 16.157], [8.529, 7.727, 17.926], [5.455, 3.992, 14.684], [3.393, 8.541, 16.274], [9.495, 6.484, 16.599], [5.601, 4.667, 18.025], [8.553, 2.308, 18.921], [7.428, 10.01, 14.276], [5.532, 2.117, 14.09], [6.755, 8.736, 15.561], [7.795, 6.019, 15.646], [1.715, 3.731, 16.184], [7.448, 3.213, 16.92], [1.43, 0.01, 15.386], [7.07, 3.381, 18.725]]}, "structure_after_r2SCAN": {"cell_angstrom": [10.5, 10.5, 29.0], "elements": "Si O O Si O O O O O O O O O O Si O O O O Si O Si O Si O O O Si O O Si O Si Si O O O O O Si O O Si Si Si Si Si O O O O O O Si Si O O O Si Si Si Si O O O O O O Si Si O O O O O Hf O O Hf Hf O O O Hf Hf O Hf O Hf O O Hf O O O O O O O O O O Hf Hf O Hf O Hf Hf Hf O O Hf O O O O O O O O Hf O O O O O O Hf O O Hf O Hf Hf O Hf O Hf Hf Hf O O O O Al O O O Sn O O Sn O O O Sn O O Sn Sn O O Sn O O Al", "tags": "01100000110010110111111101010010011001101110101111100110110000110000011012222112121222122211122222122121112111112111221112112121122211112221212211111111111111111111111", "positions_angstrom": [[5.218, 5.362, 7.896], [1.681, 6.665, 11.524], [6.972, 3.073, 9.973], [4.324, 3.213, 6.008], [1.137, 1.319, 5.823], [6.629, 0.207, 6.026], [0.399, 10.289, 7.978], [4.559, 6.758, 7.338], [1.327, 4.917, 9.061], [1.322, 2.205, 10.024], [2.836, 3.386, 5.366], [2.194, 7.564, 6.553], [0.925, 8.579, 9.959], [7.838, 1.337, 8.143], [1.985, 3.447, 9.148], [10.017, 6.46, 9.81], [4.456, 1.588, 6.136], [8.899, 8.96, 9.598], [7.038, 7.201, 10.66], [9.608, 3.05, 11.172], [5.329, 5.599, 9.468], [4.289, 9.929, 9.332], [3.403, 0.5, 10.144], [6.83, 3.521, 11.547], [0.028, 6.51, 5.405], [9.151, 1.604, 10.525], [10.154, 7.907, 7.558], [0.417, 7.322, 10.874], [5.563, 3.87, 5.132], [4.366, 4.037, 7.43], [1.827, 3.288, 12.862], [4.326, 9.26, 6.185], [7.028, 4.199, 5.833], [10.197, 5.13, 8.943], [9.639, 7.736, 11.821], [3.38, 8.829, 8.55], [7.637, 2.713, 6.042], [5.156, 9.222, 10.538], [5.749, 2.523, 12.191], [1.472, 2.885, 6.102], [4.357, 6.615, 11.72], [7.588, 9.218, 12.002], [6.224, 10.033, 11.459], [0.607, 7.782, 6.235], [2.931, 6.221, 12.491], [0.201, 0.11, 6.356], [8.329, 8.169, 10.934], [6.381, 5.03, 11.786], [0.391, 3.365, 12.086], [7.14, 1.429, 14.787], [2.744, 2.045, 12.249], [1.792, 2.91, 7.694], [9.182, 0.542, 6.045], [5.726, 6.198, 10.918], [7.731, 1.651, 9.703], [9.522, 5.233, 7.455], [6.775, 0.585, 10.421], [3.438, 3.224, 9.878], [10.381, 8.952, 8.791], [7.81, 1.194, 6.541], [5.103, 0.162, 6.578], [3.623, 8.076, 7.124], [9.559, 3.948, 9.804], [8.345, 3.419, 12.149], [5.194, 0.178, 8.185], [0.514, 9.245, 5.521], [6.644, 5.122, 7.128], [0.252, 3.848, 5.629], [9.777, 5.136, 5.867], [2.814, 1.886, 10.656], [2.728, 4.608, 12.585], [8.309, 4.967, 5.146], [0.085, 7.971, 15.943], [5.236, 8.356, 21.944], [5.237, 5.637, 21.76], [1.74, 6.892, 23.342], [1.738, 5.638, 21.76], [5.52, 2.223, 18.851], [8.765, 6.276, 19.76], [5.234, 1.636, 23.333], [5.255, 7.343, 17.995], [3.484, 0.343, 23.698], [3.489, 9.629, 20.111], [6.985, 9.474, 22.23], [-0.014, 4.229, 22.248], [1.734, 3.111, 21.951], [6.668, 8.772, 17.506], [6.983, 2.783, 23.768], [8.733, 1.636, 23.336], [8.736, 3.114, 21.955], [9.871, 0.149, 17.501], [1.679, 5.88, 19.612], [6.993, 4.458, 20.001], [6.985, 8.038, 23.764], [1.73, 0.388, 21.747], [8.74, 5.642, 21.766], [8.733, 0.389, 21.747], [1.738, 8.358, 21.944], [2.107, 9.963, 17.973], [-0.016, 2.783, 23.769], [5.234, 0.385, 21.746], [3.252, 1.64, 19.631], [3.486, 4.226, 22.24], [1.627, 0.347, 19.671], [-0.075, 4.558, 20.201], [5.347, 6.018, 19.659], [3.488, 8.04, 23.763], [3.437, 8.325, 18.334], [3.666, 3.188, 18.482], [8.494, 1.5, 16.468], [6.95, 7.095, 20.031], [4.869, 9.911, 17.903], [5.237, 6.89, 23.343], [2.762, 2.179, 16.933], [0.42, 5.453, 15.763], [0.176, 1.707, 19.608], [6.983, 0.342, 23.703], [3.489, 5.595, 23.715], [4.252, 0.876, 14.937], [6.98, 10.02, 19.97], [9.032, 5.113, 18.061], [3.487, 9.474, 22.226], [3.567, 4.454, 20.038], [1.985, 6.925, 17.862], [6.987, 5.595, 23.72], [3.486, 6.965, 19.888], [8.737, 8.361, 21.952], [-0.061, 9.717, 20.109], [10.154, 3.358, 18.652], [5.236, 3.11, 21.949], [-0.006, 5.596, 23.723], [1.733, 1.636, 23.335], [9.042, 10.36, 15.069], [5.099, 0.429, 19.633], [8.887, 0.292, 19.377], [3.039, 5.042, 16.074], [-0.012, 9.476, 22.228], [-0.019, 0.341, 23.704], [8.739, 6.893, 23.348], [2.929, 0.086, 16.155], [6.986, 4.228, 22.245], [1.564, 2.915, 14.364], [3.484, 2.784, 23.764], [-0.009, 8.039, 23.762], [2.716, 6.968, 13.877], [-0.08, 9.728, 16.06], [5.769, -0.039, 12.952], [10.198, 2.78, 16.658], [7.438, 0.172, 17.542], [2.084, 6.825, 15.786], [0.069, 7.033, 19.788], [1.594, 4.12, 18.28], [6.269, 4.751, 16.085], [8.374, 7.689, 17.859], [5.312, 3.981, 14.611], [3.229, 8.486, 16.195], [9.335, 6.463, 16.527], [5.418, 4.608, 17.932], [8.364, 2.259, 18.818], [7.274, 9.981, 14.255], [5.376, 2.103, 14.045], [6.602, 8.721, 15.542], [7.657, 5.989, 15.54], [1.539, 3.704, 16.137], [7.269, 3.189, 16.827], [1.274, -0.039, 15.282], [6.877, 3.319, 18.623]]}, "run_times": ["melt and quench of 2 cells with the learned potential PET-MAD, 64 runs (167 atoms): 3,048 to 6,376 s each on 4 vCPUs (AMD EPYC, Intel Xeon).", "r²SCAN relaxation, 128 runs (167 atoms): 121 to 1,069 s each on 16 vCPUs (AMD EPYC, Intel Xeon).", "HSE06 single point, 2 runs (167 atoms): 649 to 962 s each on 16 vCPUs (Intel Xeon)."]}